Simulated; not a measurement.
{"material": "amorphous Al₅₇B₂₂Ge₁₆Ti₅ oxide", "family": "silicate glasses and oxynitrides", "design": {"base": "Al", "second": "Ti", "second_percent": 5, "third": "Ge", "third_percent": 16, "fourth": "B", "fourth_percent": 22, "nitrogen": 0}, "nominal_atomic_percent": {"Al": 21.88, "B": 8.45, "Ge": 6.14, "O": 61.61, "Ti": 1.92}, "method": "One cell of this glass, which learned potentials quenched from the melt and DFT then relaxed. One cell's values scatter about the glass's. Springs kept the hot anions from pairing. So fast a quench leaves more disorder than a real glass has, and the composition may really crystallise or unmix. VASP then calculated the cells in r²SCAN+rVV10 at one k-point, without spin. A cell counts as relaxed if no force is over 0.15 eV/Å. A learned potential proposes how the ions follow a strain or a field, and directions in which it slides are pinned. That can leave one cell's modulus a fifth too high. The moduli are Voigt's averages, an upper bound. Neighbours are counted within 1.32 times the cation's usual distance to its three nearest anions, and their means are over the cations. The mean bond length averages each kind of bond's median. The formation energy is from the elements' crystals and molecules, whose runs had their own cutoff and k-meshes, with no correction. The electrons' responses are plain r²SCAN's. The spectrum is of independent electrons on a finer mesh, with the empty bands raised by HSE06's shift. Tauc's line is fitted where α is 30,000 to 100,000 per cm, and no gap is given where it ends well below the cells' lowest transitions. The index is at 633 nm, from ε∞ in a finite field, with that spectrum's dispersion.", "check_against_measurements": {"summary": "Against measurements on dense films and bulk glasses of oxides and oxynitrides, this method's mean error, and its root-mean-square error in a change, were: density 1% low and 5% (45 cases); Young's modulus 18% low and 21% (29 cases); index 1% high and 3% (34 cases); dielectric constant κ 3% low and 37% (76 cases); Tauc gap 13% low and 23% (31 cases, and 1 with no value). Over amorphous materials of all sorts, they were 1% high and 2% for 50 bond lengths, and 1% high and 13% for 53 coordination numbers. No formation energy or thermal conductivity was compared.", "properties": {"density": {"bar": "met", "least_change_taken_as_resolved": "12%"}, "Young's modulus": {"bar": "missed, with an error in a change of 21% (23% among films), against a bar of 11% and 64% for predicting no change", "least_change_taken_as_resolved": "26%"}, "refractive index": {"bar": "missed, with an error in a change of 4.1% among films, against a bar of 3.5% and 19% for predicting no change", "least_change_taken_as_resolved": "7%"}, "dielectric constant κ": {"bar": "missed, with an error in a change of 37% (45% among films), against a bar of 15% and 90% for predicting no change", "least_change_taken_as_resolved": "57%"}, "Tauc gap": {"bar": "missed, with an error in a change of 23%, against a bar of 9% and 39% for predicting no change", "least_change_taken_as_resolved": "26%"}, "mean bond length": {"bar": "missed, with an error in a change of 2.7% among films, against a bar of 2% and 22% for predicting no change", "least_change_taken_as_resolved": "4%"}, "mean coordination number": {"bar": "missed, with an error in a change of 13% (15% among films), against a bar of 10% and 69% for predicting no change", "least_change_taken_as_resolved": "17%"}}}, "atoms_in_the_cell": {"Al": 21, "B": 9, "Ge": 6, "O": 61, "Ti": 2}, "density_g_per_cm3": 3.298, "youngs_modulus_gpa": 124.978, "mean_coordination": 4.421, "mean_bond_length_angstrom": 1.749, "formation_energy_ev_per_atom": -2.778, "static_dielectric_constant": 8.013, "refractive_index": 1.705, "tauc_gap_ev": 4.97, "bulk_modulus_gpa": 91.866, "shear_modulus_gpa": 49.078, "electronic_dielectric_constant": 2.852, "hse06_gap_between_levels_at_gamma_ev": 4.32, "failures": [], "structure_from_the_learned_potential": {"cubic_cell_side_angstrom": 10.302, "positions_angstrom": {"Al": [[1.038, 7.191, 4.332], [7.881, 0.336, 5.857], [3.244, 8.376, 5.435], [9.974, 6.65, 8.421], [7.013, 5.714, 8.753], [9.129, 2.355, 10.226], [5.415, 0.232, 0.599], [3.661, 1.694, 9.154], [3.064, 3.524, 1.202], [0.681, 8.773, 9.948], [7.249, 1.038, 8.738], [4.527, 4.214, 7.316], [4.008, 7.861, 0.137], [9.774, 5.093, 3.305], [5.434, 1.069, 3.794], [7.977, 3.301, 4.229], [10.206, 8.954, 6.486], [5.857, 3.15, 9.825], [4.957, 8.153, 2.637], [7.137, 6.54, 3.737], [8.849, 6.616, 1.021]], "B": [[5.192, 3.052, 4.964], [5.655, 9.031, 4.756], [2.756, 0.806, 1.487], [0.979, 9.758, 2.247], [9.675, 1.284, 7.735], [8.484, 2.887, 6.797], [0.51, 4.451, 0.748], [8.041, 0.415, 1.25], [2.473, 6.351, 7.615]], "Ge": [[5.793, 5.559, 1.036], [5.851, 8.616, 7.597], [2.67, 9.216, 8.137], [9.116, 8.995, 3.28], [8.653, 5.951, 6.208], [0.041, 1.742, 4.173]], "O": [[1.086, 5.816, 3.176], [2.349, 10.031, 2.243], [9.727, 2.622, 7.325], [9.774, 5.162, 1.413], [2.429, 8.401, 9.815], [7.503, 1.908, 6.979], [6.085, 3.89, 1.085], [0.36, 9.771, 0.973], [8.614, 1.59, 4.668], [3.331, 5.381, 7.399], [5.115, 4.137, 5.685], [2.437, 0.739, 8.283], [6.307, 0.032, 4.955], [7.964, 4.898, 3.434], [9.36, 0.988, 9.011], [5.231, 8.819, 1.015], [0.146, 0.311, 3.203], [8.548, 7.243, 2.684], [7.194, 6.421, 5.491], [7.98, 9.723, 2.198], [0.776, 9.022, 8.158], [5.882, 4.381, 8.463], [9.901, 3.338, 3.599], [2.909, 7.644, 7.185], [3.815, 4.454, 2.51], [3.428, 7.389, 1.856], [6.363, 8.217, 3.835], [9.612, 0.326, 6.751], [9.961, 6.024, 4.975], [8.664, 5.437, 8.029], [9.347, 7.504, 7.023], [7.581, 2.707, 9.49], [4.722, 6.263, 10.164], [0.161, 3.44, 10.248], [8.835, 9.154, 5.014], [3.564, 0.597, 0.36], [5.473, 1.374, 9.276], [2.359, 2.055, 1.806], [3.2, 9.965, 6.331], [5.18, 8.375, 5.979], [5.487, 1.014, 2.128], [2.889, 6.914, 4.419], [6.608, 7.227, 8.146], [1.812, 4.777, 0.987], [7.051, 9.916, 7.521], [3.941, 3.212, 10.026], [4.518, 9.013, 8.717], [5.76, 6.403, 2.552], [9.801, 7.398, 10.029], [7.243, 0.158, 0.113], [8.729, 1.554, 1.409], [4.342, 9.246, 4.016], [1.267, 6.149, 8.177], [1.379, 1.802, 5.319], [4.247, 1.968, 4.906], [3.763, 2.596, 7.479], [7.388, 6.058, 0.199], [1.256, 8.526, 5.452], [6.276, 2.692, 4.173], [0.506, 8.389, 2.933], [8.292, 3.952, 5.938]], "Ti": [[2.889, 1.443, 6.283], [2.848, 5.913, 2.747]]}}, "structure_relaxed_by_dft": {"cubic_cell_side_angstrom": 10.302, "positions_angstrom": {"Al": [[1.044, 7.192, 4.326], [7.886, 0.341, 5.859], [3.244, 8.38, 5.446], [9.967, 6.639, 8.42], [7.013, 5.705, 8.768], [9.13, 2.36, 10.23], [5.414, 0.222, 0.595], [3.672, 1.689, 9.147], [3.068, 3.528, 1.193], [0.673, 8.773, 9.94], [7.258, 1.034, 8.739], [4.537, 4.215, 7.31], [4.0, 7.86, 0.137], [9.772, 5.1, 3.294], [5.422, 1.053, 3.793], [7.977, 3.302, 4.213], [10.201, 8.953, 6.482], [5.86, 3.142, 9.829], [4.951, 8.16, 2.646], [7.135, 6.545, 3.735], [8.832, 6.635, 1.017]], "B": [[5.196, 3.057, 4.948], [5.661, 9.037, 4.763], [2.757, 0.809, 1.489], [0.985, 9.744, 2.247], [9.691, 1.29, 7.735], [8.488, 2.896, 6.797], [0.518, 4.471, 0.747], [8.037, 0.416, 1.26], [2.474, 6.341, 7.622]], "Ge": [[5.764, 5.544, 1.056], [5.856, 8.61, 7.604], [2.665, 9.217, 8.14], [9.12, 9.003, 3.284], [8.643, 5.948, 6.202], [0.044, 1.745, 4.164]], "O": [[1.105, 5.794, 3.189], [2.357, 10.033, 2.253], [9.735, 2.629, 7.318], [9.785, 5.198, 1.41], [2.422, 8.4, 9.822], [7.512, 1.908, 6.986], [6.096, 3.877, 1.091], [0.366, 9.77, 0.973], [8.618, 1.594, 4.67], [3.338, 5.374, 7.407], [5.115, 4.141, 5.675], [2.442, 0.746, 8.284], [6.314, 0.04, 4.965], [7.959, 4.904, 3.424], [9.363, 0.997, 9.014], [5.227, 8.811, 1.019], [0.136, 0.294, 3.212], [8.542, 7.253, 2.683], [7.179, 6.431, 5.487], [7.966, 9.729, 2.214], [0.77, 9.027, 8.153], [5.885, 4.375, 8.466], [9.894, 3.343, 3.588], [2.911, 7.641, 7.19], [3.839, 4.453, 2.49], [3.418, 7.396, 1.865], [6.364, 8.223, 3.838], [9.618, 0.325, 6.752], [9.946, 6.038, 4.95], [8.656, 5.429, 8.039], [9.35, 7.494, 7.016], [7.58, 2.701, 9.498], [4.698, 6.254, 10.176], [0.153, 3.455, 10.256], [8.829, 9.154, 5.024], [3.566, 0.595, 0.358], [5.48, 1.365, 9.274], [2.354, 2.063, 1.801], [3.193, 9.967, 6.339], [5.175, 8.376, 5.984], [5.48, 1.011, 2.122], [2.905, 6.929, 4.419], [6.608, 7.215, 8.148], [1.827, 4.789, 0.984], [7.062, 9.911, 7.527], [3.95, 3.204, 10.026], [4.521, 9.009, 8.727], [5.743, 6.405, 2.569], [9.79, 7.401, 10.022], [7.241, 0.149, 0.115], [8.729, 1.558, 1.414], [4.348, 9.274, 4.019], [1.264, 6.145, 8.185], [1.386, 1.803, 5.313], [4.247, 1.968, 4.894], [3.783, 2.588, 7.473], [7.369, 6.058, 0.213], [1.257, 8.525, 5.45], [6.28, 2.686, 4.158], [0.514, 8.375, 2.929], [8.288, 3.96, 5.929]], "Ti": [[2.897, 1.449, 6.275], [2.86, 5.912, 2.753]]}}, "run_times": ["melt and quench on the learned potential PET-MAD-S 1.6 (with VASP's single points, to correct its pressure), 6 runs (99 atoms): 4,800 to 5,317 s each on 4 vCPUs (AMD EPYC, Intel Xeon).", "r²SCAN+rVV10 relaxation in VASP, 6 runs (99 atoms): 466 to 760 s each on 16 vCPUs (AMD EPYC, Intel Xeon).", "r²SCAN response to a field in VASP, 4 runs (99 atoms): 667 to 1,610 s each on 16 vCPUs (AMD EPYC, Intel Xeon).", "r²SCAN+rVV10 force constants in VASP, 4 runs (99 atoms): 957 to 1,251 s each on 16 vCPUs (AMD EPYC).", "r²SCAN+rVV10 elastic constants in VASP, 6 runs (99 atoms): 1,141 to 2,626 s each on 16 vCPUs (AMD EPYC).", "HSE06 levels in VASP, 4 runs (99 atoms): 121 to 271 s each on 16 vCPUs (AMD EPYC, Intel Xeon).", "r²SCAN optical spectrum in VASP, 4 runs (99 atoms): 378 to 623 s each on 16 vCPUs (AMD EPYC, Intel Xeon)."]}